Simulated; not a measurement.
{"material": "amorphous Ga₂O₃ on monolayer MoTe₂", "family": "amorphous insulators on monolayer channels", "design": {"channel": "MoTe2", "host": "Ga", "guest": null, "share": 0.2, "nitrogen": 0}, "what": "one periodic stack of amorphous Ga₂O₃ and monolayer MoTe₂, with two interfaces", "formula": "Ga68Mo12H8O106Te24", "method": "A stack is periodic, with one perfect trigonal prismatic sheet of 12 formula units between the two faces of a film of the insulator. The film was melted and quenched alone by the learned potential PET-MAD, with every mass set to 25 u, and four hydrogens on each face, which extra anions balance (two H₂O in an oxide). Restraints kept it within 21 Å, the anions apart, and each hydrogen on an anion near its face. That potential, with D3's dispersion, laid the sheet on the film and set the stack's height. Then r²SCAN+rVV10 relaxed its atoms for up to about eight steps at Γ, and r²SCAN at one other k-point lined up the sheet and the film's middle by the potentials at their atoms. The insulator's edges are medians over 6 cells of the glass alone, which PET-MAD quenched and r²SCAN relaxed. They are from PBE0 with 1/ε∞ of exact exchange, in one snapshot of PET-MAD's zero-point and 300 K vibrations. The sheet is cut from the 2H crystal, as r²SCAN+rVV10 relaxes that. Its edges are the free sheet's in HSE06, each moved as spin–orbit coupling moves r²SCAN's. The code is our DFT code, but for the crystal, the spin–orbit shifts and the glass's ε∞, which are VASP's.", "check_against_measurements": {"summary": "This method failed its check, against 20 barriers for holes by photoemission on MoS₂ and WS₂ of one or more layers. A change of insulator was 1.31 eV off (root mean square), where 0.5 was allowed and predicting no change gives 1.28. The values were 1.0 eV off, and the worst, one each of TiO₂ and ZnO, 2.5 eV. Three changes of channel on silica were 0.95 eV off, against 0.57. Six conduction edges by internal photoemission were from 0.4 eV too low to 1.4 eV too high. These figures are from before hydrogen was tethered to the anions in the melt. The channel's gap, which the barrier for electrons subtracts, is unchecked, as are the density, the permittivity and the bonds.", "properties": {}}, "caveats": ["The barriers rest on the dipoles of the film's faces, which the potential and the assumed amount of hydrogen set, and the standard errors leave that out. The potential feels no long-range field, and nothing keeps a film unpolarised. So a stack's barriers are for the film's middle, between faces whose own can differ by 2 eV. An insulator that is grown on a sheet may meet it quite differently, and its screening of the sheet's gap isn't included.", "A stack has a gap if r²SCAN gives it over 0.3 eV at its one k-point. The others are averaged in, and the mean is unsound if they are the majority.", "By our own rule, a cell is partly crystallised if its cations' strongest Bragg peak is over half a perfect crystal's. Glassy ones have 0.15 to 0.4 of it, and some lie between.", "The hybrid's gaps of these glasses can miss those of real films by about 2 eV either way. Silica's is 9.9 eV against a measured 8.9 (Afanas'ev and Stesmans, 2000).", "The quick quench leaves defects in some films, such as molecules of water, or silicon with under four anions."], "this_stack": {"electron_barrier_ev": 0.014, "hole_barrier_ev": 3.299, "r2scan_gap_at_one_k_point_ev": 1.352}, "mean_of_all_stacks": {"electron_barrier_ev": -0.324, "hole_barrier_ev": 3.636, "percent_with_a_gap": 93.333}, "partly_crystallised": false, "strongest_bragg_peak_of_the_cations": 0.196, "closest_pair_across_without_hydrogen": {"atoms": "Te–O", "angstrom": 3.07}, "hydrogens_on_no_anion": 0, "quench_ps": 15.3, "structure_from_learned_potential": {"lattice_angstrom": [[12.271, 0.0, 0.0], [-6.135, 10.627, 0.0], [0.0, 0.0, 27.137]], "sites_fractional": [["Mo", 0.1444, 0.6515, 0.0597], ["Te", 0.8147, 0.321, 0.9905], ["Te", 0.8169, 0.3221, 0.121], ["Mo", 0.3133, 0.9876, 0.0579], ["Te", 0.9825, 0.6553, 0.9913], ["Te", 0.9779, 0.6533, 0.1245], ["Mo", 0.1474, 0.1545, 0.0576], ["Te", 0.8146, 0.8223, 0.992], ["Te", 0.8139, 0.8213, 0.1242], ["Mo", 0.3151, 0.4888, 0.0579], ["Te", 0.9803, 0.1529, 0.991], ["Te", 0.9819, 0.1555, 0.1239], ["Mo", 0.4813, 0.821, 0.0586], ["Te", 0.1491, 0.4901, 0.9915], ["Te", 0.1477, 0.4854, 0.1245], ["Mo", 0.4816, 0.321, 0.0568], ["Te", 0.1475, 0.9876, 0.9915], ["Te", 0.1478, 0.9887, 0.1242], ["Mo", 0.6482, 0.6548, 0.0577], ["Te", 0.3142, 0.3217, 0.9913], ["Te", 0.3155, 0.3211, 0.1234], ["Mo", 0.8146, 0.9886, 0.0584], ["Te", 0.4813, 0.6556, 0.9916], ["Te", 0.4819, 0.6544, 0.1242], ["Mo", 0.647, 0.1538, 0.0568], ["Te", 0.3103, 0.8169, 0.9944], ["Te", 0.3137, 0.8214, 0.1245], ["Mo", 0.8142, 0.489, 0.0566], ["Te", 0.4797, 0.1524, 0.9907], ["Te", 0.4807, 0.1544, 0.1228], ["Mo", 0.9809, 0.8214, 0.0582], ["Te", 0.6477, 0.4886, 0.9905], ["Te", 0.6475, 0.4866, 0.1232], ["Mo", 0.9834, 0.3213, 0.0567], ["Te", 0.6471, 0.9857, 0.992], ["Te", 0.6478, 0.9897, 0.1242], ["Ga", 0.4993, 0.7245, 0.465], ["O", 0.8872, 0.596, 0.3699], ["O", 0.4868, 0.0348, 0.6264], ["Ga", 0.563, 0.475, 0.4772], ["O", 0.5836, 0.0078, 0.7007], ["Ga", 0.9785, 0.9996, 0.5388], ["O", 0.1417, 0.6333, 0.859], ["Ga", 0.1213, 0.3105, 0.5228], ["Ga", 0.803, 0.4184, 0.3617], ["O", 0.7875, 0.7092, 0.7061], ["Ga", 0.334, 0.8788, 0.6213], ["O", 0.1049, 0.9066, 0.4113], ["O", 0.9922, 0.3891, 0.7914], ["Ga", 0.306, 0.2899, 0.3992], ["O", 0.8178, 0.3174, 0.31], ["Ga", 0.3324, 0.1686, 0.6567], ["O", 0.9485, 0.6843, 0.7945], ["O", 0.7364, 0.0494, 0.3137], ["Ga", 0.7958, 0.9891, 0.8035], ["O", 0.1578, 0.1493, 0.3788], ["Ga", 0.5612, 0.4574, 0.3337], ["O", 0.5356, 0.9707, 0.8058], ["O", 0.5144, 0.6037, 0.6992], ["O", 0.9749, 0.7123, 0.6375], ["O", 0.812, 0.3683, 0.4894], ["O", 0.1767, 0.072, 0.7734], ["O", 0.7142, 0.9176, 0.862], ["Ga", 0.6643, 0.271, 0.2815], ["Ga", 0.2693, 0.7471, 0.7372], ["Ga", 0.0979, 0.4047, 0.4033], ["O", 0.2282, 0.7901, 0.6794], ["O", 0.6593, 0.8247, 0.6449], ["Ga", 0.7282, 0.4203, 0.6897], ["Ga", 0.714, 0.2173, 0.4551], ["O", 0.2037, 0.9266, 0.6139], ["O", 0.8757, 0.868, 0.7953], ["O", 0.555, 0.1314, 0.3173], ["O", 0.3729, 0.9803, 0.5436], ["O", 0.1909, 0.7411, 0.3789], ["O", 0.5793, 0.6441, 0.7976], ["Ga", 0.1067, 0.7342, 0.823], ["O", 0.8875, 0.9502, 0.3655], ["Ga", 0.7492, 0.7609, 0.4966], ["Ga", 0.1022, 0.1975, 0.6825], ["Ga", 0.3451, 0.7339, 0.3482], ["O", 0.6153, 0.4375, 0.7312], ["O", 0.1344, 0.2686, 0.7453], ["Ga", 0.5687, 0.349, 0.5977], ["O", 0.4073, 0.3486, 0.4537], ["Ga", 0.0049, 0.0009, 0.7607], ["O", 0.2303, 0.3191, 0.2879], ["O", 0.6698, 0.3254, 0.8255], ["Ga", 0.3821, 0.0226, 0.4723], ["O", 0.778, 0.0614, 0.6385], ["O", 0.9741, 0.0432, 0.4644], ["O", 0.9667, 0.1023, 0.8033], ["O", 0.0175, 0.2692, 0.3538], ["Ga", 0.2435, 0.0181, 0.5556], ["O", 0.5583, 0.1086, 0.4842], ["O", 0.3477, 0.0536, 0.6999], ["O", 0.382, 0.0518, 0.4036], ["Ga", 0.6466, 0.7397, 0.857], ["O", 0.3711, 0.5762, 0.6027], ["O", 0.9921, 0.6569, 0.4638], ["Ga", 0.5975, 0.9498, 0.6354], ["O", 0.3626, 0.6936, 0.5052], ["Ga", 0.5546, 0.902, 0.7501], ["O", 0.6747, 0.4144, 0.3124], ["O", 0.6504, 0.8647, 0.4678], ["O", 0.4808, 0.5362, 0.3027], ["O", 0.6578, 0.62, 0.3639], ["Ga", 0.2782, 0.6209, 0.5617], ["Ga", 0.2208, 0.9646, 0.7421], ["Ga", 0.8415, 0.6174, 0.5951], ["O", 0.6495, 0.2541, 0.5752], ["O", 0.6567, 0.1152, 0.8768], ["O", 0.4041, 0.7314, 0.4129], ["O", 0.7592, 0.6976, 0.8794], ["O", 0.8006, 0.1631, 0.4106], ["O", 0.8988, 0.3037, 0.6034], ["O", 0.1467, 0.5555, 0.4384], ["O", 0.2642, 0.4142, 0.383], ["O", 0.5763, 0.6308, 0.4829], ["Ga", 0.6621, 0.7128, 0.7382], ["Ga", 0.2705, 0.715, 0.4521], ["O", 0.248, 0.8483, 0.469], ["Ga", 0.5059, 0.1908, 0.3724], ["O", 0.4306, 0.9049, 0.906], ["O", 0.5355, 0.3757, 0.5324], ["O", 0.7994, 0.1419, 0.503], ["Ga", 0.0363, 0.6052, 0.4033], ["O", 0.8034, 0.8991, 0.5382], ["O", 0.1363, 0.4554, 0.5563], ["Ga", 0.0829, 0.8307, 0.4719], ["O", 0.4413, 0.3024, 0.3589], ["O", 0.0745, 0.918, 0.527], ["Ga", 0.0153, 0.9891, 0.4072], ["O", 0.4899, 0.7316, 0.8639], ["O", 0.0765, 0.5218, 0.6594], ["O", 0.666, 0.2872, 0.4003], ["O", 0.8884, 0.5268, 0.7145], ["Ga", 0.531, 0.1289, 0.6918], ["O", 0.4727, 0.4317, 0.6225], ["Ga", 0.9192, 0.6949, 0.7268], ["Ga", 0.0918, 0.1855, 0.3233], ["O", 0.0558, 0.8259, 0.8677], ["Ga", 0.1416, 0.5184, 0.8165], ["O", 0.6371, 0.2568, 0.2169], ["Ga", 0.1026, 0.6735, 0.636], ["O", 0.9544, 0.4333, 0.3885], ["O", 0.1587, 0.0919, 0.6621], ["O", 0.2894, 0.3613, 0.5358], ["Ga", 0.3634, 0.2645, 0.5187], ["Ga", 0.8196, 0.2144, 0.6618], ["O", 0.5985, 0.9686, 0.5649], ["O", 0.2361, 0.8496, 0.7814], ["O", 0.2748, 0.4959, 0.8121], ["Ga", 0.8437, 0.542, 0.4962], ["Ga", 0.8173, 0.3439, 0.5565], ["Ga", 0.966, 0.235, 0.7701], ["O", 0.549, 0.1777, 0.7606], ["O", 0.3297, 0.1828, 0.5849], ["Ga", 0.4941, 0.6882, 0.646], ["O", 0.2624, 0.5912, 0.3129], ["O", 0.2933, 0.1066, 0.4918], ["Ga", 0.3103, 0.4785, 0.3195], ["O", 0.1664, 0.3314, 0.6373], ["Ga", 0.7086, 0.9742, 0.5199], ["Ga", 0.5607, 0.9227, 0.8674], ["O", 0.3903, 0.8956, 0.3313], ["Ga", 0.7969, 0.6542, 0.404], ["Ga", 0.0002, 0.4644, 0.725], ["Ga", 0.543, 0.0852, 0.5577], ["O", 0.533, 0.8024, 0.3257], ["O", 0.1329, 0.6027, 0.7572], ["Ga", 0.8926, 0.7641, 0.8386], ["O", 0.7916, 0.6507, 0.5353], ["O", 0.4374, 0.8015, 0.6404], ["Ga", 0.6504, 0.1533, 0.807], ["Ga", 0.5431, 0.3169, 0.7831], ["Ga", 0.5601, 0.9726, 0.3226], ["Ga", 0.6025, 0.7054, 0.322], ["Ga", 0.9109, 0.1487, 0.455], ["Ga", 0.493, 0.4412, 0.6907], ["O", 0.9583, 0.2958, 0.7025], ["Ga", 0.8472, 0.2078, 0.3457], ["Ga", 0.0662, 0.3987, 0.6185], ["Ga", 0.4219, 0.6361, 0.8059], ["Ga", 0.831, 0.9443, 0.6512], ["O", 0.8972, 0.521, 0.5608], ["O", 0.8581, 0.7873, 0.445], ["O", 0.7426, 0.8083, 0.28], ["Ga", 0.8427, 0.9774, 0.3065], ["O", 0.7134, 0.2641, 0.6846], ["O", 0.3408, 0.2985, 0.7032], ["O", 0.2175, 0.7205, 0.585], ["Ga", 0.2697, 0.2536, 0.7675], ["O", 0.406, 0.3158, 0.8061], ["O", 0.9411, 0.9222, 0.6121], ["O", 0.7833, 0.1351, 0.7835], ["O", 0.9835, 0.0918, 0.2754], ["O", 0.6892, 0.8759, 0.7523], ["O", 0.5109, 0.2587, 0.6572], ["O", 0.0376, 0.1627, 0.5553], ["Ga", 0.0644, 0.9121, 0.6467], ["O", 0.4112, 0.741, 0.754], ["O", 0.7151, 0.5166, 0.4489], ["O", 0.0513, 0.8687, 0.7158], ["O", 0.2014, 0.9721, 0.3141], ["Ga", 0.3203, 0.4047, 0.6016], ["Ga", 0.2414, 0.9145, 0.3685], ["O", 0.7124, 0.4852, 0.6296], ["O", 0.0626, 0.3015, 0.4595], ["O", 0.9449, 0.0445, 0.7029], ["H", 0.2464, 0.964, 0.2866], ["H", 0.7163, 0.3089, 0.2005], ["H", 0.2154, 0.3124, 0.2528], ["H", 0.7999, 0.7762, 0.2771], ["H", 0.3603, 0.8247, 0.8962], ["H", 0.7026, 0.374, 0.8551], ["H", 0.603, 0.1349, 0.8962], ["H", 0.0604, 0.8124, 0.9025]]}, "structure_after_r2scan": {"lattice_angstrom": [[12.271, 0.0, 0.0], [-6.135, 10.627, 0.0], [0.0, 0.0, 27.137]], "sites_fractional": [["Mo", 0.0991, 0.5876, 0.0597], ["Te", 0.7857, 0.2741, 0.9983], ["Te", 0.7876, 0.2733, 0.1163], ["Mo", 0.2844, 0.9535, 0.0587], ["Te", 0.9506, 0.6062, 0.9896], ["Te", 0.9492, 0.6049, 0.1289], ["Mo", 0.1013, 0.0903, 0.0594], ["Te", 0.7844, 0.7741, 0.9997], ["Te", 0.7845, 0.7729, 0.1201], ["Mo", 0.2846, 0.4563, 0.0592], ["Te", 0.9503, 0.1044, 0.9895], ["Te", 0.9525, 0.1073, 0.129], ["Mo", 0.4662, 0.7724, 0.0594], ["Te", 0.1186, 0.4404, 0.9894], ["Te", 0.1177, 0.4383, 0.1286], ["Mo", 0.4661, 0.2726, 0.0596], ["Te", 0.1173, 0.9388, 0.9909], ["Te", 0.1187, 0.9393, 0.1282], ["Mo", 0.6017, 0.591, 0.0593], ["Te", 0.2838, 0.2731, 0.999], ["Te", 0.2837, 0.2731, 0.1197], ["Mo", 0.7857, 0.9565, 0.0602], ["Te", 0.4516, 0.607, 0.9898], ["Te", 0.4511, 0.6064, 0.1286], ["Mo", 0.6014, 0.09, 0.0585], ["Te", 0.2812, 0.7687, 0.9997], ["Te", 0.283, 0.7712, 0.1197], ["Mo", 0.7839, 0.4566, 0.0587], ["Te", 0.4508, 0.1066, 0.9898], ["Te", 0.4497, 0.1042, 0.128], ["Mo", 0.9662, 0.7716, 0.0596], ["Te", 0.6161, 0.4394, 0.9899], ["Te", 0.617, 0.4398, 0.1283], ["Mo", 0.9698, 0.2725, 0.0583], ["Te", 0.6192, 0.9387, 0.9907], ["Te", 0.6172, 0.9404, 0.1286], ["Ga", 0.5055, 0.7341, 0.4641], ["O", 0.8922, 0.6036, 0.3686], ["O", 0.4931, 0.0448, 0.6259], ["Ga", 0.5709, 0.4859, 0.4769], ["O", 0.5905, 0.0188, 0.7005], ["Ga", 0.9833, 0.0075, 0.5403], ["O", 0.1533, 0.6464, 0.8575], ["Ga", 0.1262, 0.3183, 0.523], ["Ga", 0.8085, 0.4258, 0.3606], ["O", 0.7936, 0.7166, 0.7069], ["Ga", 0.34, 0.8884, 0.6215], ["O", 0.1104, 0.9128, 0.4112], ["O", 0.9979, 0.3998, 0.7911], ["Ga", 0.314, 0.3021, 0.3994], ["O", 0.823, 0.3243, 0.3097], ["Ga", 0.3383, 0.1777, 0.6563], ["O", 0.9579, 0.6966, 0.7964], ["O", 0.7407, 0.0573, 0.3135], ["Ga", 0.7989, 0.0002, 0.804], ["O", 0.1681, 0.1596, 0.3832], ["Ga", 0.5643, 0.4626, 0.3319], ["O", 0.5402, 0.9778, 0.8056], ["O", 0.5217, 0.6139, 0.6991], ["O", 0.9827, 0.725, 0.6345], ["O", 0.8184, 0.3783, 0.4889], ["O", 0.1823, 0.0826, 0.7727], ["O", 0.7144, 0.9266, 0.861], ["Ga", 0.6711, 0.2784, 0.2797], ["Ga", 0.2763, 0.7573, 0.7365], ["Ga", 0.1044, 0.4131, 0.4034], ["O", 0.2337, 0.7986, 0.6784], ["O", 0.6659, 0.8344, 0.6446], ["Ga", 0.7366, 0.4337, 0.6895], ["Ga", 0.7215, 0.2277, 0.4544], ["O", 0.2112, 0.9379, 0.6133], ["O", 0.8824, 0.8786, 0.7948], ["O", 0.562, 0.1399, 0.3176], ["O", 0.3803, 0.9912, 0.5428], ["O", 0.1965, 0.7494, 0.3781], ["O", 0.5857, 0.656, 0.7976], ["Ga", 0.1182, 0.7511, 0.825], ["O", 0.9249, 0.0118, 0.3634], ["Ga", 0.7568, 0.7739, 0.4935], ["Ga", 0.1094, 0.2072, 0.6824], ["Ga", 0.3518, 0.7416, 0.3467], ["O", 0.6211, 0.4461, 0.7309], ["O", 0.1392, 0.2771, 0.7453], ["Ga", 0.5756, 0.3596, 0.5977], ["O", 0.4153, 0.361, 0.454], ["Ga", 0.0105, 0.014, 0.7618], ["O", 0.229, 0.3162, 0.2917], ["O", 0.6755, 0.3338, 0.8255], ["Ga", 0.3909, 0.0331, 0.472], ["O", 0.7849, 0.0721, 0.6384], ["O", 0.9778, 0.05, 0.4663], ["O", 0.9704, 0.1135, 0.8038], ["O", 0.0258, 0.2814, 0.3537], ["Ga", 0.2516, 0.0293, 0.5551], ["O", 0.5665, 0.1192, 0.484], ["O", 0.3535, 0.0625, 0.6993], ["O", 0.3899, 0.0591, 0.4032], ["Ga", 0.6512, 0.7505, 0.8578], ["O", 0.3773, 0.5866, 0.6026], ["O", 0.9978, 0.668, 0.4625], ["Ga", 0.6042, 0.9601, 0.6354], ["O", 0.3681, 0.7006, 0.5043], ["Ga", 0.5609, 0.9116, 0.7498], ["O", 0.6783, 0.4194, 0.3115], ["O", 0.6559, 0.8757, 0.4674], ["O", 0.4811, 0.5399, 0.302], ["O", 0.6601, 0.6246, 0.3625], ["Ga", 0.2841, 0.63, 0.5611], ["Ga", 0.226, 0.9747, 0.7417], ["Ga", 0.8474, 0.6294, 0.5935], ["O", 0.6562, 0.2646, 0.5748], ["O", 0.6531, 0.1187, 0.877], ["O", 0.4116, 0.7428, 0.412], ["O", 0.765, 0.7086, 0.8785], ["O", 0.8059, 0.1714, 0.4101], ["O", 0.9046, 0.3133, 0.6029], ["O", 0.152, 0.5641, 0.4378], ["O", 0.2723, 0.4267, 0.3841], ["O", 0.5844, 0.6419, 0.4812], ["Ga", 0.6694, 0.7238, 0.7386], ["Ga", 0.2768, 0.7229, 0.4508], ["O", 0.2574, 0.8577, 0.4686], ["Ga", 0.5124, 0.1998, 0.372], ["O", 0.4232, 0.9068, 0.9058], ["O", 0.5434, 0.3879, 0.5325], ["O", 0.8076, 0.1523, 0.5026], ["Ga", 0.0418, 0.6139, 0.4022], ["O", 0.8079, 0.9065, 0.5378], ["O", 0.1419, 0.4649, 0.5558], ["Ga", 0.0949, 0.8405, 0.4723], ["O", 0.4473, 0.3103, 0.3592], ["O", 0.0822, 0.9283, 0.5263], ["Ga", 0.0235, 0.9977, 0.4101], ["O", 0.4926, 0.7383, 0.8643], ["O", 0.0799, 0.5314, 0.6582], ["O", 0.6719, 0.2968, 0.4002], ["O", 0.8965, 0.54, 0.7146], ["Ga", 0.5376, 0.1397, 0.6918], ["O", 0.4788, 0.4418, 0.6225], ["Ga", 0.9259, 0.7063, 0.7296], ["Ga", 0.0851, 0.1772, 0.3279], ["O", 0.0681, 0.8477, 0.865], ["Ga", 0.1487, 0.5293, 0.8153], ["O", 0.6344, 0.2559, 0.2164], ["Ga", 0.1078, 0.6832, 0.6348], ["O", 0.9595, 0.4419, 0.3883], ["O", 0.1646, 0.101, 0.6614], ["O", 0.2947, 0.37, 0.536], ["Ga", 0.3711, 0.2758, 0.5184], ["Ga", 0.8253, 0.225, 0.6615], ["O", 0.6063, 0.9794, 0.5648], ["O", 0.2425, 0.8596, 0.7801], ["O", 0.2806, 0.5038, 0.8111], ["Ga", 0.8513, 0.552, 0.4952], ["Ga", 0.8238, 0.3542, 0.556], ["Ga", 0.9695, 0.2452, 0.77], ["O", 0.5529, 0.186, 0.7605], ["O", 0.3377, 0.1931, 0.5843], ["Ga", 0.5003, 0.6983, 0.6463], ["O", 0.2672, 0.5973, 0.3127], ["O", 0.3023, 0.1178, 0.4912], ["Ga", 0.3079, 0.4785, 0.3185], ["O", 0.1729, 0.3425, 0.6377], ["Ga", 0.7161, 0.985, 0.5197], ["Ga", 0.556, 0.9273, 0.8688], ["O", 0.3949, 0.9035, 0.3305], ["Ga", 0.8005, 0.6604, 0.4021], ["Ga", 0.0067, 0.475, 0.7245], ["Ga", 0.5501, 0.0955, 0.5575], ["O", 0.5374, 0.8104, 0.3245], ["O", 0.1429, 0.6102, 0.755], ["Ga", 0.9009, 0.7782, 0.8397], ["O", 0.8023, 0.6653, 0.5327], ["O", 0.4441, 0.8119, 0.6404], ["Ga", 0.6521, 0.16, 0.808], ["Ga", 0.5499, 0.3266, 0.7832], ["Ga", 0.565, 0.9825, 0.3216], ["Ga", 0.6005, 0.7075, 0.321], ["Ga", 0.9167, 0.1566, 0.4537], ["Ga", 0.4988, 0.4511, 0.6908], ["O", 0.9637, 0.3061, 0.7024], ["Ga", 0.8551, 0.2166, 0.3453], ["Ga", 0.0721, 0.4082, 0.6181], ["Ga", 0.4273, 0.6454, 0.8061], ["Ga", 0.837, 0.9549, 0.6518], ["O", 0.9025, 0.5312, 0.5601], ["O", 0.8576, 0.802, 0.4383], ["O", 0.7493, 0.8168, 0.284], ["Ga", 0.8473, 0.9885, 0.3035], ["O", 0.7203, 0.2767, 0.6843], ["O", 0.3464, 0.3078, 0.7029], ["O", 0.2247, 0.7307, 0.5843], ["Ga", 0.2757, 0.2646, 0.7673], ["O", 0.4123, 0.3254, 0.8056], ["O", 0.947, 0.9327, 0.6121], ["O", 0.7873, 0.1462, 0.7837], ["O", 0.9892, 0.1014, 0.2728], ["O", 0.6974, 0.8879, 0.7509], ["O", 0.5166, 0.2681, 0.6567], ["O", 0.0448, 0.1716, 0.5564], ["Ga", 0.0702, 0.92, 0.6461], ["O", 0.4178, 0.7503, 0.7532], ["O", 0.7226, 0.5271, 0.4483], ["O", 0.0582, 0.8763, 0.715], ["O", 0.2049, 0.9835, 0.3154], ["Ga", 0.3267, 0.4152, 0.6017], ["Ga", 0.2493, 0.9234, 0.3678], ["O", 0.72, 0.4967, 0.6288], ["O", 0.0681, 0.3093, 0.4596], ["O", 0.9519, 0.055, 0.7028], ["H", 0.2433, 0.9745, 0.2859], ["H", 0.7087, 0.2768, 0.1969], ["H", 0.2161, 0.303, 0.2566], ["H", 0.8018, 0.7835, 0.2729], ["H", 0.3569, 0.8204, 0.9018], ["H", 0.7092, 0.3822, 0.8551], ["H", 0.6095, 0.1467, 0.8986], ["H", 0.0942, 0.8746, 0.8986]]}, "definitions": "The barrier for holes is the channel's valence edge less the insulator's, and that for electrons is the insulator's conduction edge less the channel's. By our own rule, the glass's valence edge passes over one filled level for every 20 anions, which in oxides usually puts it 0.2 to 0.7 eV under the highest, and with nitrogen can put it further. Its conduction edge passes over up to as many empty levels that are spread over fewer than ten atoms.", "run_times": ["r²SCAN and HSE06 on the channel in our DFT code, 2 runs (3 to 12 atoms): 17 to 235 s each on 16 vCPUs (AMD EPYC, Intel Xeon).", "melt, quench and vibrations of the glass with PET-MAD, 6 runs (125 atoms): 2,142 to 2,286 s each on 4 vCPUs (AMD EPYC).", "r²SCAN relaxation of the glass in our DFT code, 6 runs (125 atoms): 135 to 645 s each on 16 vCPUs (AMD EPYC, Intel Xeon).", "levels of the glass in our DFT code, once with HSE06 and twice with dielectric-dependent PBE0, 6 runs (125 atoms): 434 to 827 s each on 16 vCPUs (AMD EPYC).", "melt and quench of the film with PET-MAD, 16 runs (182 atoms): 2,116 to 4,493 s each on 4 vCPUs (AMD EPYC).", "relaxation of the sheet on the film with PET-MAD and D3, 16 runs (218 atoms): 490 to 1,117 s each on 4 vCPUs (AMD EPYC).", "r²SCAN+rVV10 relaxation of the stack in our DFT code, 15 runs (218 atoms): 106 to 321 s each on 16 vCPUs (AMD EPYC, Intel Xeon).", "r²SCAN+rVV10 relaxation of the stack in our DFT code, with no result as it stopped with an error, 2 runs: 281 to 471 s each on 16 vCPUs (AMD EPYC, Intel Xeon)."]}